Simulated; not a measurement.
{"formula": "Pb3Zn3PoO6(PO4)2", "space_group": "P321", "property": "refractive index and optical absorption", "method": {"name": "r²SCAN by independent particles, moved to HSE06's gap, without excitons, local fields, phonons or spin–orbit coupling", "program": "dft", "known_error": "In our tests on 54 crystals with direct gaps over 1.2 eV, it missed the refractive index measured below the gap by 3% on average, while Abbe numbers were about a quarter too high, and absorption near the edge was often only half the measured."}, "notes": ["If p, d or f levels of Pb and Po form a band edge, spin–orbit coupling mixes them, which can brighten a weak or forbidden transition, though not one that parity forbids.", "The onsets share the error of HSE06's gap. In our tests on 150 semiconductors to which it gave 1 to 4 eV, HSE06 missed the measured gap by 0.3 eV on average, and was up to about 1 eV too narrow in ionic ones.", "Coordinates of k are in the reciprocal axes of the conventional cell.", "The remaining notes are on the crystal's structure and ground state.", "Nearly all the compounds of Po from which the hull is built are copies of like elements' compounds, so a missing competing phase is likelier than usual."], "caution": "The crystal's structure or ground state is in some doubt; see the notes after the results.", "structure": {"cell": {"a": 8.452, "c": 5.233}, "sites": [["Pb", "3e", 0.4128, 0, 0], ["Zn", "3f", 0.7459, 0, 0.5], ["P", "2d", "1/3", "2/3", 0.447], ["Po", "1a", 0, 0, 0], ["O", "2d", "1/3", "2/3", 0.738], ["O", "6g", 0.0935, 0.2278, 0.7779], ["O", "6g", 0.1908, 0.7117, 0.3318]], "relaxed_in": "r²SCAN", "starting_structure": "a guess, made by putting other elements into another crystal's structure, with its cell estimated from like compounds, by learned potentials and a fit to DFT's volumes"}, "values": {"refractive_index_at_long_wavelengths": 1.97, "electronic_permittivity": 3.88, "refractive_index_at_589_nm": 2.03, "refractive_index_at_589_nm_by_polarisation": {"across c": 2.03, "along c": 2.02}, "birefringence_at_long_wavelengths": 0.01, "birefringence_at_589_nm": 0.016, "abbe_number": 21, "onset_of_direct_absorption_at_1_per_μm_eV": 3.6, "onset_above_band_gap_eV": 0.09, "onset_of_direct_absorption_at_10_per_μm_eV": 3.7, "direct_absorption_at_589_nm_per_μm": 0, "efficiency_of_an_ideal_solar_cell_0.5_μm_thick_by_direct_absorption_percent": 0.9}, "ground_state": {"method": "r²SCAN", "program": "dft", "energy_above_hull_meV_per_atom": 5, "magnetic_order": "none"}, "notes_on_the_results": {"notes": ["Every transition is moved up by 0.91 eV, which makes the least direct gap 3.60 eV, as in HSE06. The band gap in HSE06 is 3.51 eV, and without phonons nothing is absorbed between the two.", "The transition across r²SCAN's least direct gap, at a point near k = (0, 0, 0.21), is weak: its Kane energy 2|p|²/m is 0.07 eV, as a mean over polarisations (0.10 across c and 0.00 along c). The first transition at that point whose mean Kane energy is 1 eV or more lies 2.48 eV higher. But absorption is strong just above that gap, so the transition across the least direct gap doesn't describe the edge.", "The polarisations' onsets lie close together: their spread, from where one reaches 1 per μm to where all do, is 0.04 eV.", "Up to 11 eV, the mean ε₂, smoothed by 0.1 eV, has peaks of 1.7 at 3.8 eV and 5.6 at 7.2 eV.", "The remaining notes are on the crystal's structure and ground state.", "Spin–orbit coupling narrows the gap in r²SCAN little, if at all. In our tests on such compounds of Pb, Bi or Po, that gap was typically 20 to 30% narrower than HSE06's, which may itself be too wide."]}, "run_times": {"this_property": ["HSE06 single point with band energies (23 atoms, 36 k-points, bands at 6 k-points): 47 s on 16 vCPUs (AMD EPYC).", "r²SCAN single point with independent-particle optics, 2 runs (23 atoms, 72 k-points): 52 s (1 k-point for the optics, 37 empty bands) and 17 min (70 empty bands, k·p interpolation between the k-points) on 4 vCPUs (Intel Xeon).", "Together these used 83 vCPU-minutes."]}}